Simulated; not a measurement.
{"series": "Core levels of the straight alkanes, as free molecules", "what_changes": "the chain's length", "about": "These values are gathered from the members' own records, and the series may have further members that aren't given here. A pair of members is compared in the methods that have both. The methods disagree on it if two put it in opposite orders, each by more than any stated margin, and it's otherwise too close to tell if one is within that margin. Signs are counted likewise. A percentage is null where the mean size is within the margin. Agreement between methods doesn't show that they're right.", "quantities": [{"quantity": "C 1s binding energy from the vacuum level, in eV", "methods_and_checks": ["Plane-wave PAW DFT in VASP 6.6.1, as the difference of total energies with and without a core hole, corrected on a surface for the hole's periodic images. Each functional takes the same structure, which r²SCAN+rVV10 in our DFT code relaxed, mostly from a learned potential's proposal. Each element's binding energies are tied to one measured line, so the functionals' agreement on their size shows little, and it's their changes between members that test them. The runs have a frozen core, and on our test molecules r²SCAN's 2p shifts of Al, Si, P and S were on average 6 to 7% larger than all-electron PySCF's, by up to 0.6 eV, and some metals' were off by as large a share or more. A small shift whose initial- and final-state parts nearly cancel can be off by a larger one. A member with unlike atoms of an element gives the sort that its note names. Unless the quantity names an element, that atom can be of another element from one member to the next, as the one that binds comes first. Outside metals each face has its own zero, its vacuum level, so a change of binding energy between faces includes that of their potentials, and spectra wouldn't show it as it stands. Members can differ in their site and coverage, and their own records have the known errors."], "members": [{"member": "CH4", "note": "1s of C bonded to 4 H", "r²SCAN": 290.84, "HSE06": 290.84, "RPBE": 290.84, "PBEsol": 290.84}, {"member": "C2H6", "note": "1s of C bonded to 3 H and C", "r²SCAN": 290.72, "HSE06": 290.73, "RPBE": 290.7, "PBEsol": 290.76}, {"member": "C3H8", "note": "1s of C bonded to 3 H and C", "r²SCAN": 290.53, "HSE06": 290.54, "RPBE": 290.51, "PBEsol": 290.56}, {"member": "butane", "note": "1s of C bonded to 3 H and C", "r²SCAN": 290.47, "HSE06": 290.48, "RPBE": 290.44, "PBEsol": 290.51}, {"member": "hexane", "note": "1s of C bonded to 3 H and C", "r²SCAN": 290.43, "HSE06": 290.44, "RPBE": 290.39, "PBEsol": 290.46}], "agreement": {"margin": 0.1, "all methods": {"on_each_member's_sign": {"agree": 5, "disagree": 0}, "on_each_pair's_order": {"agree": 6, "disagree": 0, "too_close_to_tell": 4}}, "HSE06 against r²SCAN": {"on_each_member's_sign": {"agree": 5, "disagree": 0}, "on_each_pair's_order": {"agree": 7, "disagree": 0, "too_close_to_tell": 3}, "mean_difference": 0.008, "mean_absolute_difference_as_percent_of_the_mean_size": 0.0, "mean_absolute_difference_in_changes_between_members_as_percent_of_their_mean_size": 1.9}, "RPBE against r²SCAN": {"on_each_member's_sign": {"agree": 5, "disagree": 0}, "on_each_pair's_order": {"agree": 7, "disagree": 0, "too_close_to_tell": 3}, "mean_difference": -0.022, "mean_absolute_difference_as_percent_of_the_mean_size": 0.0, "mean_absolute_difference_in_changes_between_members_as_percent_of_their_mean_size": 8.4}, "PBEsol against r²SCAN": {"on_each_member's_sign": {"agree": 5, "disagree": 0}, "on_each_pair's_order": {"agree": 6, "disagree": 0, "too_close_to_tell": 4}, "mean_difference": 0.028, "mean_absolute_difference_as_percent_of_the_mean_size": 0.0, "mean_absolute_difference_in_changes_between_members_as_percent_of_their_mean_size": 8.4}}}]}